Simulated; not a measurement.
{"material": "NbB on In₂AsP(001)", "family": "metallic compounds on III–V and II–VI semiconductors", "design": {"semiconductor": "In2AsP", "face": "(001)", "contact": "NbB"}, "name": "NbB on In₂AsP(001)", "semiconductor": "In2AsP", "semiconductor_face": "(001)", "contact": "NbB", "contact_structure": "relaxed from COD 1511254", "contact_space_group": "Cmcm", "spin": "none, so any magnetic order is left out", "terminating_element": null, "segregated_element": null, "method": "Periodic cells of alternating semiconductor and contact, each with two interfaces and its own orientation of the contact, which takes the strain. The learned potential PET-MAD chose each cell's endings and arrangement. Our DFT code then relaxed all but the semiconductor's middle in r²SCAN (PAW, 480 eV). A barrier joins r²SCAN's Fermi level to the bulk's HSE06 band edges through the electrostatic potential in that middle, with spin–orbit coupling in the valence edge. It and the interface energy are means of the cell's two interfaces. The interface energy is against the bulk semiconductor and the strained contact, whose strain energy is the learned potential's, at the chemical potentials given, which are in the middle of any range that is left free, and against the pure element for any added atoms. That with no reservoir has each cell at the potentials that favour it least, of those that the two crystals allow with the difference between the two mixed elements held as given. A relaxation has settled once its forces are under 0.12 eV/Å and the next step promises under 0.03 eV, or once they are under 0.35 eV/Å and two steps have gained under 0.03 eV.", "check_against_measurements": {"summary": "This method failed its comparison with measurements on such contacts. Against 47 published barriers of cleanly laid contacts on III–V crystals, nearly all pure metals and two on an antimony-covered face, it was 0.30 eV off (root mean square), and 0.19 eV too low on average. The difference between two contacts on one crystal was 0.22 eV off, which is worse than the 0.17 eV of predicting none, though the difference between two semiconductors under one metal did beat that. These compounds, the ordered alloys and interface energies are unchecked. So these values are this method's, and aren't known to be a real contact's.", "properties": {}}, "notes": ["arsenic's chemical potential is against its layers as r²SCAN relaxed them, which lie much further apart than in grey arsenic", "every interface is clean and at 0 K; the search lets the outer 3 to 4 Å of each crystal mix, which for a reactive metal can take up most or all of the contact, as that may be only 11 Å thick", "the search is short and can miss the lowest arrangement, and the barriers have no image lowering or band bending", "the k-mesh is shifted to leave out the zone's centre, so states at a band's very edge aren't sampled; a negative barrier means that the Fermi level lies in the band, and its size is rough", "VASP supplied the band edges' small steps from the k-mesh to the true extrema, and the spin–orbit shift", "the two mixed elements' chemical potentials differ as the energies of formation of InAs and InP do, or as nearly as the contact allows", "In₂AsP is an ordered crystal, which stands for the alloy with equal parts"], "caution": "Some of these results are doubtful; see the notes after them.", "electron_barrier_eV": 0.01, "hole_barrier_eV": 0.74, "hse06_band_gap_eV": 0.75, "interface_energy_J_per_m2": 1.26, "interface_energy_with_no_reservoir_J_per_m2": 1.99, "values_are": "means over the cells", "cells_without_a_result": 0, "barrier_standard_error_eV": 0.08, "barrier_standard_error_is": "from the 0.14 eV by which such a contact's cells usually scatter", "chemical_potentials_against_the_elements_eV": {"In": -0.37, "As": -0.39, "P": -0.37, "Nb": -0.85, "B": -0.85}, "cells": [{"contact_face": "(110)", "contact_strains_percent": [1.6, -0.0], "area_angstrom2": 90.2, "formula": "As26B48In45Nb60P27", "electron_barrier_eV": 0.05, "hole_barrier_eV": 0.7, "interface_energy_J_per_m2": 1.23, "k_mesh": [4, 4, 1], "largest_force_eV_per_angstrom": 0.117, "relaxation_settled": true, "thickest_mixed_layer_angstrom": 0.0, "contact_atoms": 108, "contact_atoms_over_3.6_angstrom_from_the_semiconductors": 76, "structure_from_the_learned_potential": {"lattice_angstrom": [[-8.495, 4.248, 0.0], [-4.247, -8.496, 0.0], [-1.752, 3.707, 43.172]], "species": ["Nb", "Nb", "Nb", "Nb", "Nb", "Nb", "B", "B", "B", "B", "B", "B", "B", "B", "B", "B", "B", "B", "Nb", "Nb", "Nb", "Nb", "Nb", "Nb", "Nb", "Nb", "Nb", "Nb", "Nb", "Nb", "P", "P", "P", "As", "P", "P", "P", "In", "In", "In", "In", "In", "As", "As", "As", "As", "As", "In", "In", "In", "In", "In", "P", "P", "P", "P", "P", "In", "In", "In", "In", "In", "As", "As", "As", "As", "As", "In", "In", "In", "In", "In", "P", "P", "P", "P", "P", "In", "In", "In", "In", "In", "As", "As", "As", "As", "As", "In", "In", "In", "In", "In", "P", "P", "P", "P", "P", "In", "In", "In", "In", "In", "As", "As", "As", "As", "As", "In", "In", "In", "In", "In", "P", "P", "P", "P", "P", "In", "In", "In", "In", "In", "As", "As", "As", "As", "As", "P", "Nb", "Nb", "Nb", "Nb", "Nb", "Nb", "Nb", "Nb", "Nb", "Nb", "Nb", "Nb", "B", "B", "B", "B", "B", "B", "B", "B", "B", "B", "B", "B", "Nb", "Nb", "Nb", "Nb", "Nb", "Nb", "Nb", "Nb", "Nb", "Nb", "Nb", "Nb", "B", "B", "B", "B", "B", "B", "B", "B", "B", "B", "B", "B", "Nb", "Nb", "Nb", "Nb", "Nb", "Nb", "Nb", "Nb", "Nb", "Nb", "Nb", "Nb", "B", "B", "B", "B", "B", "B", "B", "B", "B", "B", "B", "B", "Nb", "Nb", "Nb", "Nb", "Nb", "Nb"], "cartesian_positions_angstrom": [[-10.528, -4.563, -18.127], [-9.108, -1.727, -18.12], [-7.696, 1.094, -18.109], [-6.266, -6.699, -18.096], [-4.85, -3.87, -18.093], [-3.427, -1.041, -18.08], [-8.296, -5.672, -17.231], [-5.465, -0.024, -17.226], [-6.874, -2.858, -17.22], [-4.055, -7.803, -17.188], [-2.636, -4.974, -17.177], [-1.224, -2.138, -17.178], [-3.924, 0.984, -16.85], [-6.767, -4.696, -16.843], [-10.971, -2.567, -16.838], [-5.332, -1.848, -16.837], [-8.175, 3.095, -16.82], [-9.571, 0.285, -16.802], [-5.96, 2.003, -16.067], [-1.698, -0.126, -16.034], [-7.356, -0.853, -16.022], [-8.792, -3.639, -16.022], [-3.106, -3.0, -15.964], [-4.492, -5.833, -15.945], [-5.908, -3.338, -15.099], [-10.139, -1.196, -15.08], [-11.566, -4.064, -15.092], [-7.415, -6.167, -15.07], [-4.509, -0.44, -15.046], [-8.732, 1.652, -14.958], [-6.591, 0.59, -14.167], [-9.478, -5.095, -14.117], [-2.296, -1.536, -14.055], [-8.018, -2.324, -13.818], [-5.594, -5.429, -13.671], [-3.453, -6.324, -13.602], [-4.212, -2.445, -13.492], [-8.406, 3.857, -12.42], [-8.689, 0.136, -12.369], [-4.22, 0.322, -12.234], [-8.533, -4.183, -11.839], [-4.217, -4.284, -11.64], [-2.028, 0.004, -10.696], [-6.44, 0.032, -10.687], [-10.75, -4.273, -10.486], [-10.47, -0.018, -10.383], [-6.434, -4.223, -10.293], [-6.38, 2.062, -8.978], [-10.62, -2.181, -8.904], [-6.364, -6.488, -8.942], [-6.374, -1.954, -8.94], [-2.117, -2.035, -8.971], [-8.495, -6.372, -7.501], [-8.495, -2.124, -7.501], [-4.247, -6.372, -7.501], [-4.247, -2.124, -7.501], [-8.495, 2.124, -7.501], [-8.495, -4.248, -6.048], [-8.495, 0.0, -6.048], [-4.247, -4.248, -6.048], [-4.247, 0.0, -6.048], [0.0, 0.0, -6.048], [-10.618, -4.248, -4.501], [-10.618, 0.0, -4.501], [-6.371, -4.248, -4.501], [-6.371, 0.0, -4.501], [-2.124, 0.0, -4.501], [-6.371, 2.124, -2.952], [-10.618, -2.124, -2.952], [-6.371, -6.372, -2.952], [-6.371, -2.124, -2.952], [-2.124, -2.124, -2.952], [-8.495, -6.372, -1.5], [-8.495, -2.124, -1.5], [-4.247, -6.372, -1.5], [-4.247, -2.124, -1.5], [-8.495, 2.124, -1.5], [-8.495, -4.248, -0.047], [-8.495, 0.0, -0.047], [-4.247, -4.248, -0.047], [-4.247, 0.0, -0.047], [0.0, 0.0, -0.047], [-10.618, -4.248, 1.5], [-10.618, 0.0, 1.5], [-6.371, -4.248, 1.5], [-6.371, 0.0, 1.5], [-2.124, 0.0, 1.5], [-6.371, 2.124, 3.048], [-10.618, -2.124, 3.048], [-6.371, -6.372, 3.048], [-6.371, -2.124, 3.048], [-2.124, -2.124, 3.048], [-8.495, -6.372, 4.501], [-8.495, -2.124, 4.501], [-4.247, -6.372, 4.501], [-4.247, -2.124, 4.501], [-8.495, 2.124, 4.501], [-8.495, -4.248, 5.954], [-8.495, 0.0, 5.954], [-4.247, -4.248, 5.954], [-4.247, 0.0, 5.954], [0.0, 0.0, 5.954], [-10.618, -4.248, 7.501], [-10.618, 0.0, 7.501], [-6.371, -4.248, 7.501], [-6.371, 0.0, 7.501], [-2.124, 0.0, 7.501], [-6.377, 2.123, 9.066], [-10.668, -2.146, 9.001], [-6.332, -6.388, 9.091], [-6.329, -2.127, 9.032], [-2.136, -2.078, 9.041], [-8.526, -2.056, 10.409], [-4.231, -2.179, 10.519], [-4.252, 1.974, 10.541], [-8.526, 2.198, 10.544], [-4.186, -6.43, 10.574], [-8.326, -4.259, 11.665], [-9.142, 0.056, 11.83], [-3.592, -4.314, 12.035], [-4.79, -0.185, 12.08], [-12.688, -4.245, 12.232], [-6.023, -3.703, 13.114], [-5.691, -6.183, 13.718], [-2.69, -0.506, 13.794], [-9.874, -3.832, 13.804], [-6.929, 1.773, 13.822], [-8.32, -1.002, 14.012], [-11.975, -2.821, 14.902], [-9.056, 2.868, 14.914], [-10.5, 0.048, 14.916], [-4.837, 0.663, 14.935], [-7.704, -4.912, 14.963], [-6.282, -2.03, 14.984], [-4.822, -4.548, 15.744], [-9.086, -2.448, 15.874], [-10.469, -5.301, 15.894], [-6.284, -7.432, 15.907], [-3.431, -1.797, 15.924], [-7.651, 0.391, 15.934], [-11.125, -1.431, 16.648], [-9.693, 1.388, 16.677], [-12.525, -4.276, 16.676], [-8.29, -6.407, 16.685], [-6.863, -3.566, 16.692], [-5.434, -0.732, 16.731], [-11.002, -3.269, 17.041], [-6.711, -5.398, 17.055], [-5.317, -2.591, 17.068], [-9.583, -0.438, 17.064], [-8.152, 2.4, 17.074], [-3.904, 0.235, 17.088], [-4.515, -6.503, 17.939], [-1.682, -0.86, 17.961], [-3.101, -3.693, 17.963], [-8.749, -4.395, 17.978], [-7.339, -1.564, 17.986], [-5.917, 1.274, 17.994], [-10.154, -1.926, 18.874], [-5.897, -4.054, 18.887], [-11.565, -4.75, 18.885], [-7.318, -6.878, 18.886], [-8.737, 0.91, 18.891], [-4.482, -1.224, 18.902], [-7.928, -3.037, 19.806], [-3.688, -5.161, 19.792], [-9.342, -5.866, 19.809], [-5.099, -7.988, 19.794], [-6.512, -0.205, 19.812], [-2.269, -2.328, 19.799], [-6.372, -2.049, 20.168], [-2.126, -4.172, 20.158], [-7.785, -4.879, 20.164], [-3.546, -6.998, 20.151], [-4.952, 0.785, 20.173], [-0.709, -1.335, 20.161], [-4.162, -3.152, 21.062], [-8.41, -1.027, 21.063], [-5.58, -5.982, 21.059], [-9.824, -3.858, 21.062], [-2.745, -0.316, 21.063], [-6.992, 1.806, 21.066], [-11.206, -1.397, 21.968], [-6.956, -3.523, 21.977], [-12.62, -4.228, 21.97], [-8.37, -6.355, 21.978], [-9.789, 1.436, 21.971], [-5.539, -0.691, 21.981], [-8.989, -2.506, 22.876], [-4.751, -4.625, 22.869], [-10.402, -5.34, 22.879], [-6.165, -7.458, 22.874], [-7.571, 0.325, 22.878], [-3.334, -1.792, 22.872], [-7.434, -1.515, 23.239], [-3.188, -3.636, 23.229], [-8.849, -4.349, 23.241], [-4.607, -6.469, 23.229], [-6.015, 1.314, 23.242], [-1.772, -0.803, 23.231], [-5.219, -2.619, 24.158], [-9.467, -0.495, 24.14], [-6.634, -5.456, 24.158], [-10.88, -3.331, 24.137], [-3.8, 0.212, 24.161], [-8.049, 2.333, 24.144]]}, "structure_relaxed_in_r2scan": {"lattice_angstrom": [[-8.495, 4.248, 0.0], [-4.247, -8.496, 0.0], [-1.751, 3.713, 43.187]], "species": ["Nb", "Nb", "Nb", "Nb", "Nb", "Nb", "B", "B", "B", "B", "B", "B", "B", "B", "B", "B", "B", "B", "Nb", "Nb", "Nb", "Nb", "Nb", "Nb", "Nb", "Nb", "Nb", "Nb", "Nb", "Nb", "P", "P", "P", "As", "P", "P", "P", "In", "In", "In", "In", "In", "As", "As", "As", "As", "As", "In", "In", "In", "In", "In", "P", "P", "P", "P", "P", "In", "In", "In", "In", "In", "As", "As", "As", "As", "As", "In", "In", "In", "In", "In", "P", "P", "P", "P", "P", "In", "In", "In", "In", "In", "As", "As", "As", "As", "As", "In", "In", "In", "In", "In", "P", "P", "P", "P", "P", "In", "In", "In", "In", "In", "As", "As", "As", "As", "As", "In", "In", "In", "In", "In", "P", "P", "P", "P", "P", "In", "In", "In", "In", "In", "As", "As", "As", "As", "As", "P", "Nb", "Nb", "Nb", "Nb", "Nb", "Nb", "Nb", "Nb", "Nb", "Nb", "Nb", "Nb", "B", "B", "B", "B", "B", "B", "B", "B", "B", "B", "B", "B", "Nb", "Nb", "Nb", "Nb", "Nb", "Nb", "Nb", "Nb", "Nb", "Nb", "Nb", "Nb", "B", "B", "B", "B", "B", "B", "B", "B", "B", "B", "B", "B", "Nb", "Nb", "Nb", "Nb", "Nb", "Nb", "Nb", "Nb", "Nb", "Nb", "Nb", "Nb", "B", "B", "B", "B", "B", "B", "B", "B", "B", "B", "B", "B", "Nb", "Nb", "Nb", "Nb", "Nb", "Nb"], "cartesian_positions_angstrom": [[-10.518, -4.569, -18.15], [-9.094, -1.735, -18.137], [-7.687, 1.089, -18.129], [-6.257, -6.708, -18.113], [-4.84, -3.875, -18.114], [-3.421, -1.04, -18.099], [-8.275, -5.688, -17.253], [-5.453, -0.032, -17.246], [-6.851, -2.876, -17.239], [-4.042, -7.811, -17.193], [-2.621, -4.986, -17.181], [-1.213, -2.145, -17.196], [-3.917, 0.982, -16.849], [-6.744, -4.705, -16.848], [-10.954, -2.574, -16.851], [-5.321, -1.856, -16.849], [-8.161, 3.087, -16.829], [-9.558, 0.272, -16.814], [-5.953, 1.989, -16.077], [-1.717, -0.113, -16.023], [-7.358, -0.85, -16.049], [-8.778, -3.668, -16.05], [-3.125, -2.999, -15.965], [-4.501, -5.828, -15.949], [-5.893, -3.346, -15.108], [-10.087, -1.216, -15.064], [-11.517, -4.088, -15.096], [-7.42, -6.153, -15.048], [-4.522, -0.457, -15.058], [-8.745, 1.63, -14.97], [-6.594, 0.577, -14.174], [-9.493, -5.098, -14.101], [-2.292, -1.552, -14.053], [-7.998, -2.341, -13.852], [-5.582, -5.439, -13.638], [-3.426, -6.333, -13.662], [-4.203, -2.398, -13.434], [-8.376, 3.824, -12.421], [-8.756, 0.176, -12.38], [-4.196, 0.41, -12.263], [-8.513, -4.189, -11.845], [-4.254, -4.256, -11.628], [-2.02, -0.007, -10.701], [-6.456, 0.053, -10.706], [-10.74, -4.266, -10.482], [-10.504, -0.025, -10.372], [-6.451, -4.22, -10.269], [-6.376, 2.064, -8.981], [-10.618, -2.188, -8.902], [-6.362, -6.504, -8.952], [-6.377, -1.93, -8.953], [-2.122, -2.034, -8.975], [-8.495, -6.372, -7.501], [-8.495, -2.124, -7.501], [-4.247, -6.372, -7.501], [-4.247, -2.124, -7.501], [-8.495, 2.124, -7.501], [-8.495, -4.248, -6.048], [-8.495, 0.0, -6.048], [-4.247, -4.248, -6.048], [-4.247, 0.0, -6.048], [0.0, 0.0, -6.048], [-10.618, -4.248, -4.501], [-10.618, 0.0, -4.501], [-6.371, -4.248, -4.501], [-6.371, 0.0, -4.501], [-2.124, 0.0, -4.501], [-6.371, 2.124, -2.952], [-10.618, -2.124, -2.952], [-6.371, -6.372, -2.952], [-6.371, -2.124, -2.952], [-2.124, -2.124, -2.952], [-8.495, -6.372, -1.5], [-8.495, -2.124, -1.5], [-4.247, -6.372, -1.5], [-4.247, -2.124, -1.5], [-8.495, 2.124, -1.5], [-8.495, -4.248, -0.047], [-8.495, 0.0, -0.047], [-4.247, -4.248, -0.047], [-4.247, 0.0, -0.047], [0.0, 0.0, -0.047], [-10.618, -4.248, 1.5], [-10.618, 0.0, 1.5], [-6.371, -4.248, 1.5], [-6.371, 0.0, 1.5], [-2.124, 0.0, 1.5], [-6.371, 2.124, 3.048], [-10.618, -2.124, 3.048], [-6.371, -6.372, 3.048], [-6.371, -2.124, 3.048], [-2.124, -2.124, 3.048], [-8.495, -6.372, 4.501], [-8.495, -2.124, 4.501], [-4.247, -6.372, 4.501], [-4.247, -2.124, 4.501], [-8.495, 2.124, 4.501], [-8.495, -4.248, 5.954], [-8.495, 0.0, 5.954], [-4.247, -4.248, 5.954], [-4.247, 0.0, 5.954], [0.0, 0.0, 5.954], [-10.618, -4.248, 7.501], [-10.618, 0.0, 7.501], [-6.371, -4.248, 7.501], [-6.371, 0.0, 7.501], [-2.124, 0.0, 7.501], [-6.378, 2.12, 9.069], [-10.679, -2.146, 9.005], [-6.34, -6.39, 9.096], [-6.317, -2.129, 9.036], [-2.137, -2.084, 9.031], [-8.524, -2.064, 10.398], [-4.213, -2.202, 10.514], [-4.262, 1.959, 10.553], [-8.542, 2.18, 10.523], [-4.198, -6.418, 10.572], [-8.342, -4.27, 11.658], [-9.129, 0.037, 11.821], [-3.635, -4.311, 12.097], [-4.806, -0.251, 12.081], [-12.725, -4.257, 12.189], [-6.099, -3.662, 13.093], [-5.696, -6.207, 13.678], [-2.663, -0.503, 13.775], [-9.894, -3.821, 13.796], [-6.928, 1.794, 13.799], [-8.323, -0.982, 14.012], [-11.999, -2.836, 14.896], [-9.015, 2.899, 14.917], [-10.466, 0.038, 14.938], [-4.83, 0.652, 14.92], [-7.707, -4.892, 14.963], [-6.308, -1.993, 14.97], [-4.832, -4.542, 15.759], [-9.076, -2.446, 15.893], [-10.472, -5.29, 15.928], [-6.275, -7.418, 15.913], [-3.418, -1.792, 15.918], [-7.64, 0.405, 15.957], [-11.121, -1.42, 16.662], [-9.692, 1.398, 16.693], [-12.517, -4.265, 16.718], [-8.289, -6.398, 16.699], [-6.864, -3.553, 16.702], [-5.43, -0.727, 16.748], [-10.999, -3.256, 17.065], [-6.714, -5.386, 17.067], [-5.315, -2.578, 17.067], [-9.577, -0.43, 17.098], [-8.149, 2.413, 17.104], [-3.892, 0.241, 17.098], [-4.51, -6.502, 17.965], [-1.675, -0.85, 17.987], [-3.095, -3.686, 17.977], [-8.736, -4.39, 17.995], [-7.334, -1.558, 18.012], [-5.906, 1.279, 18.006], [-10.154, -1.921, 18.891], [-5.894, -4.045, 18.88], [-11.559, -4.744, 18.898], [-7.309, -6.874, 18.893], [-8.734, 0.915, 18.907], [-4.486, -1.214, 18.906], [-7.924, -3.033, 19.813], [-3.686, -5.153, 19.795], [-9.336, -5.86, 19.811], [-5.097, -7.983, 19.8], [-6.507, -0.198, 19.818], [-2.267, -2.326, 19.805], [-6.36, -2.047, 20.178], [-2.121, -4.166, 20.166], [-7.773, -4.873, 20.178], [-3.54, -6.994, 20.162], [-4.942, 0.789, 20.181], [-0.7, -1.33, 20.171], [-4.157, -3.15, 21.079], [-8.399, -1.025, 21.079], [-5.571, -5.979, 21.078], [-9.816, -3.855, 21.081], [-2.737, -0.318, 21.079], [-6.98, 1.811, 21.08], [-11.199, -1.392, 21.965], [-6.944, -3.521, 21.974], [-12.614, -4.228, 21.969], [-8.361, -6.352, 21.978], [-9.782, 1.44, 21.969], [-5.527, -0.69, 21.975], [-8.982, -2.504, 22.881], [-4.746, -4.62, 22.874], [-10.397, -5.338, 22.887], [-6.163, -7.454, 22.88], [-7.563, 0.326, 22.883], [-3.331, -1.791, 22.878], [-7.421, -1.515, 23.252], [-3.176, -3.632, 23.243], [-8.837, -4.348, 23.25], [-4.598, -6.468, 23.242], [-6.005, 1.317, 23.255], [-1.763, -0.802, 23.245], [-5.204, -2.619, 24.17], [-9.447, -0.499, 24.142], [-6.621, -5.456, 24.156], [-10.864, -3.336, 24.14], [-3.79, 0.206, 24.171], [-8.037, 2.33, 24.148]]}}, {"contact_face": "(001)", "contact_strains_percent": [3.0, -2.8], "area_angstrom2": 72.2, "formula": "As21B34In36Nb40P21", "electron_barrier_eV": 0.06, "hole_barrier_eV": 0.69, "interface_energy_J_per_m2": 1.38, "rough_electron_barriers_at_the_semiconductors_upper_and_lower_faces_from_the_field_in_its_middle_eV": [0.28, -0.16], "k_mesh": [4, 4, 1], "largest_force_eV_per_angstrom": 0.054, "relaxation_settled": true, "thickest_mixed_layer_angstrom": 0.0, "contact_atoms": 74, "contact_atoms_over_3.6_angstrom_from_the_semiconductors": 41, "structure_from_the_learned_potential": {"lattice_angstrom": [[0.0, 8.496, 0.0], [-8.495, -4.248, 0.0], [1.209, -2.006, 40.908]], "species": ["Nb", "Nb", "Nb", "Nb", "Nb", "B", "B", "B", "B", "B", "Nb", "Nb", "Nb", "Nb", "B", "B", "B", "Nb", "B", "B", "B", "B", "Nb", "Nb", "Nb", "Nb", "Nb", "P", "P", "P", "P", "As", "In", "In", "In", "In", "As", "As", "As", "As", "In", "In", "In", "In", "P", "P", "P", "P", "In", "In", "In", "In", "As", "As", "As", "As", "In", "In", "In", "In", "P", "P", "P", "P", "In", "In", "In", "In", "As", "As", "As", "As", "In", "In", "In", "In", "P", "P", "P", "P", "In", "In", "In", "In", "As", "As", "As", "As", "In", "In", "In", "In", "P", "P", "P", "P", "In", "In", "In", "In", "As", "As", "As", "As", "P", "Nb", "Nb", "Nb", "Nb", "Nb", "B", "B", "B", "Nb", "B", "B", "Nb", "Nb", "B", "Nb", "Nb", "B", "B", "B", "B", "B", "B", "Nb", "Nb", "Nb", "Nb", "Nb", "B", "B", "B", "B", "B", "Nb", "Nb", "Nb", "Nb", "Nb", "B", "B", "B", "B", "B", "Nb", "Nb", "Nb", "Nb", "Nb"], "cartesian_positions_angstrom": [[-1.708, -0.509, -18.124], [-5.103, -0.487, -18.117], [-0.014, 3.746, -18.112], [-6.809, 3.757, -18.109], [-3.406, 3.746, -18.105], [-5.108, 5.509, -18.139], [-6.806, 1.263, -18.138], [-1.71, 5.482, -18.116], [-0.021, 1.246, -18.104], [-3.396, 1.251, -18.102], [-6.799, -2.246, -16.573], [-3.411, 6.236, -16.572], [-0.015, 6.236, -16.563], [-5.111, 2.003, -16.563], [-1.712, 4.445, -16.58], [-3.401, 0.203, -16.579], [-0.012, 0.2, -16.566], [-1.702, 1.954, -16.51], [-6.795, 0.263, -16.541], [-5.122, 4.513, -16.527], [-5.119, 5.598, -15.022], [-6.803, 1.332, -15.016], [-8.404, -0.448, -14.905], [-1.676, -0.431, -14.891], [-5.122, -0.428, -14.882], [-3.516, 3.828, -14.869], [-6.802, 3.83, -14.85], [-3.392, 6.258, -14.039], [0.003, 6.194, -14.028], [-6.723, -2.212, -14.012], [-5.183, 2.024, -14.011], [-1.747, 2.097, -13.905], [-0.002, 0.111, -12.319], [-4.274, -0.063, -12.127], [-4.144, 4.136, -12.07], [-0.027, 4.081, -12.04], [-6.392, 4.272, -10.608], [-2.09, 0.003, -10.596], [-6.365, 0.01, -10.476], [-2.098, 4.27, -10.415], [-6.374, -2.134, -8.956], [-6.379, 2.167, -8.967], [-2.12, 6.426, -8.936], [-2.12, 2.102, -8.942], [-4.247, -2.124, -7.501], [-4.247, 2.124, -7.501], [0.0, 6.372, -7.501], [0.0, 2.124, -7.501], [-4.247, 0.0, -6.048], [-4.247, 4.248, -6.048], [0.0, 0.0, -6.048], [0.0, 4.248, -6.048], [-6.371, 0.0, -4.501], [-6.371, 4.248, -4.501], [-2.124, 0.0, -4.501], [-2.124, 4.248, -4.501], [-6.371, -2.124, -2.952], [-6.371, 2.124, -2.952], [-2.124, 6.372, -2.952], [-2.124, 2.124, -2.952], [-4.247, -2.124, -1.5], [-4.247, 2.124, -1.5], [0.0, 6.372, -1.5], [0.0, 2.124, -1.5], [-4.247, 0.0, -0.047], [-4.247, 4.248, -0.047], [0.0, 0.0, -0.047], [0.0, 4.248, -0.047], [-6.371, 0.0, 1.5], [-6.371, 4.248, 1.5], [-2.124, 0.0, 1.5], [-2.124, 4.248, 1.5], [-6.371, -2.124, 3.048], [-6.371, 2.124, 3.048], [-2.124, 6.372, 3.048], [-2.124, 2.124, 3.048], [-4.247, -2.124, 4.501], [-4.247, 2.124, 4.501], [0.0, 6.372, 4.501], [0.0, 2.124, 4.501], [-4.247, 0.0, 5.954], [-4.247, 4.248, 5.954], [0.0, 0.0, 5.954], [0.0, 4.248, 5.954], [-6.371, 0.0, 7.501], [-6.371, 4.248, 7.501], [-2.124, 0.0, 7.501], [-2.124, 4.248, 7.501], [-6.41, -2.122, 9.072], [-6.337, 2.125, 9.082], [-2.135, 6.367, 9.032], [-2.12, 2.13, 9.02], [-4.248, 6.21, 10.506], [-4.184, 2.123, 10.519], [-0.053, 2.21, 10.525], [-0.021, 6.329, 10.51], [-4.073, -0.123, 11.874], [-0.175, 0.014, 11.896], [-0.403, 4.311, 12.17], [-3.898, 4.185, 12.216], [-5.489, 1.689, 13.584], [-6.962, -2.486, 13.604], [-2.147, 1.691, 13.704], [-2.191, 6.599, 14.371], [-7.4, 2.4, 14.705], [-2.154, 4.089, 14.723], [-7.292, -0.122, 14.783], [-0.437, 0.014, 14.801], [-3.953, -0.054, 14.828], [-5.554, 4.18, 14.834], [-0.511, 2.445, 14.971], [-5.556, -1.776, 14.991], [-0.507, 3.495, 16.415], [-3.916, 5.972, 16.403], [-3.876, 3.527, 16.446], [-5.62, -0.754, 16.447], [-5.59, 1.737, 16.415], [-7.297, -2.534, 16.431], [-2.194, -0.724, 16.467], [-2.194, 1.724, 16.442], [-0.524, 5.956, 16.446], [-7.284, 3.518, 16.491], [-3.896, 2.469, 17.997], [-2.207, 6.713, 17.996], [-7.292, 2.453, 18.017], [-0.507, 2.456, 18.028], [-5.596, -1.785, 18.032], [-7.299, -0.043, 18.0], [-2.2, 4.208, 18.003], [-3.895, -0.037, 18.006], [-0.511, -0.046, 18.012], [-5.589, 4.205, 18.018], [-5.598, -0.76, 19.606], [-3.899, 3.489, 19.608], [-0.501, 3.482, 19.604], [-7.298, 3.48, 19.612], [-2.201, -0.763, 19.609], [-5.594, 1.745, 19.604], [-3.896, 5.994, 19.606], [-0.503, 5.991, 19.603], [-7.298, -2.506, 19.612], [-2.203, 1.745, 19.613], [-5.598, -1.778, 21.192], [-3.9, 2.469, 21.195], [-0.502, 2.457, 21.194], [-7.297, 2.461, 21.191], [-2.199, 6.712, 21.189], [-5.601, 4.208, 21.193], [-3.894, -0.038, 21.191], [-0.501, -0.045, 21.201], [-7.299, -0.043, 21.188], [-2.197, 4.206, 21.189]]}, "structure_relaxed_in_r2scan": {"lattice_angstrom": [[0.0, 8.496, 0.0], [-8.495, -4.248, 0.0], [1.281, -1.995, 40.838]], "species": ["Nb", "Nb", "Nb", "Nb", "Nb", "B", "B", "B", "B", "B", "Nb", "Nb", "Nb", "Nb", "B", "B", "B", "Nb", "B", "B", "B", "B", "Nb", "Nb", "Nb", "Nb", "Nb", "P", "P", "P", "P", "As", "In", "In", "In", "In", "As", "As", "As", "As", "In", "In", "In", "In", "P", "P", "P", "P", "In", "In", "In", "In", "As", "As", "As", "As", "In", "In", "In", "In", "P", "P", "P", "P", "In", "In", "In", "In", "As", "As", "As", "As", "In", "In", "In", "In", "P", "P", "P", "P", "In", "In", "In", "In", "As", "As", "As", "As", "In", "In", "In", "In", "P", "P", "P", "P", "In", "In", "In", "In", "As", "As", "As", "As", "P", "Nb", "Nb", "Nb", "Nb", "Nb", "B", "B", "B", "Nb", "B", "B", "Nb", "Nb", "B", "Nb", "Nb", "B", "B", "B", "B", "B", "B", "Nb", "Nb", "Nb", "Nb", "Nb", "B", "B", "B", "B", "B", "Nb", "Nb", "Nb", "Nb", "Nb", "B", "B", "B", "B", "B", "Nb", "Nb", "Nb", "Nb", "Nb"], "cartesian_positions_angstrom": [[-1.783, -0.505, -18.082], [-5.166, -0.489, -18.085], [-0.089, 3.743, -18.065], [-6.891, 3.754, -18.083], [-3.48, 3.748, -18.068], [-5.177, 5.507, -18.108], [-6.885, 1.259, -18.104], [-1.78, 5.474, -18.067], [-0.092, 1.246, -18.071], [-3.466, 1.246, -18.065], [-6.882, -2.247, -16.544], [-3.475, 6.24, -16.542], [-0.099, 6.241, -16.531], [-5.185, 2.009, -16.54], [-1.786, 4.452, -16.509], [-3.472, 0.194, -16.519], [-0.085, 0.192, -16.52], [-1.777, 1.959, -16.502], [-6.867, 0.263, -16.505], [-5.199, 4.512, -16.507], [-5.175, 5.578, -15.008], [-6.896, 1.324, -14.991], [-8.515, -0.468, -14.894], [-1.777, -0.38, -14.888], [-5.165, -0.433, -14.906], [-3.566, 3.8, -14.885], [-6.898, 3.83, -14.883], [-3.388, 6.215, -14.017], [-0.143, 6.181, -14.006], [-6.791, -2.228, -13.998], [-5.268, 2.016, -14.008], [-1.814, 2.093, -13.874], [0.055, 0.09, -12.317], [-4.156, -0.024, -12.188], [-4.057, 4.139, -12.062], [0.049, 4.112, -12.045], [-6.333, 4.259, -10.617], [-2.034, 0.008, -10.597], [-6.277, 0.003, -10.521], [-2.019, 4.284, -10.409], [-6.367, -2.136, -8.976], [-6.368, 2.159, -8.984], [-2.119, 6.438, -8.936], [-2.12, 2.112, -8.949], [-4.247, -2.124, -7.501], [-4.247, 2.124, -7.501], [0.0, 6.372, -7.501], [0.0, 2.124, -7.501], [-4.247, 0.0, -6.048], [-4.247, 4.248, -6.048], [0.0, 0.0, -6.048], [0.0, 4.248, -6.048], [-6.371, 0.0, -4.501], [-6.371, 4.248, -4.501], [-2.124, 0.0, -4.501], [-2.124, 4.248, -4.501], [-6.371, -2.124, -2.952], [-6.371, 2.124, -2.952], [-2.124, 6.372, -2.952], [-2.124, 2.124, -2.952], [-4.247, -2.124, -1.5], [-4.247, 2.124, -1.5], [0.0, 6.372, -1.5], [0.0, 2.124, -1.5], [-4.247, 0.0, -0.047], [-4.247, 4.248, -0.047], [0.0, 0.0, -0.047], [0.0, 4.248, -0.047], [-6.371, 0.0, 1.5], [-6.371, 4.248, 1.5], [-2.124, 0.0, 1.5], [-2.124, 4.248, 1.5], [-6.371, -2.124, 3.048], [-6.371, 2.124, 3.048], [-2.124, 6.372, 3.048], [-2.124, 2.124, 3.048], [-4.247, -2.124, 4.501], [-4.247, 2.124, 4.501], [0.0, 6.372, 4.501], [0.0, 2.124, 4.501], [-4.247, 0.0, 5.954], [-4.247, 4.248, 5.954], [0.0, 0.0, 5.954], [0.0, 4.248, 5.954], [-6.371, 0.0, 7.501], [-6.371, 4.248, 7.501], [-2.124, 0.0, 7.501], [-2.124, 4.248, 7.501], [-6.43, -2.124, 9.074], [-6.318, 2.125, 9.088], [-2.134, 6.366, 9.033], [-2.141, 2.126, 9.05], [-4.26, 6.196, 10.48], [-4.202, 2.116, 10.567], [-0.059, 2.198, 10.552], [-0.014, 6.302, 10.5], [-4.065, -0.183, 11.882], [-0.207, -0.042, 11.884], [-0.468, 4.316, 12.178], [-3.844, 4.237, 12.223], [-5.461, 1.734, 13.606], [-6.952, -2.476, 13.612], [-2.175, 1.694, 13.735], [-2.205, 6.623, 14.375], [-7.407, 2.403, 14.656], [-2.144, 4.118, 14.721], [-7.286, -0.112, 14.807], [-0.436, 0.032, 14.804], [-3.944, -0.03, 14.843], [-5.556, 4.202, 14.843], [-0.492, 2.464, 14.981], [-5.542, -1.772, 14.989], [-0.497, 3.508, 16.425], [-3.917, 5.989, 16.39], [-3.878, 3.542, 16.415], [-5.612, -0.744, 16.446], [-5.572, 1.754, 16.418], [-7.292, -2.517, 16.439], [-2.191, -0.712, 16.465], [-2.217, 1.747, 16.444], [-0.515, 5.97, 16.421], [-7.277, 3.536, 16.49], [-3.903, 2.49, 17.982], [-2.205, 6.729, 17.992], [-7.288, 2.471, 18.003], [-0.504, 2.469, 18.018], [-5.595, -1.764, 18.028], [-7.303, -0.029, 17.989], [-2.192, 4.222, 17.991], [-3.903, -0.021, 17.993], [-0.504, -0.028, 18.003], [-5.587, 4.23, 18.016], [-5.598, -0.748, 19.595], [-3.893, 3.5, 19.59], [-0.498, 3.491, 19.593], [-7.296, 3.495, 19.597], [-2.199, -0.75, 19.593], [-5.594, 1.755, 19.58], [-3.895, 6.006, 19.58], [-0.505, 6.002, 19.583], [-7.297, -2.498, 19.592], [-2.203, 1.755, 19.583], [-5.601, -1.766, 21.164], [-3.9, 2.482, 21.159], [-0.504, 2.471, 21.166], [-7.298, 2.476, 21.154], [-2.202, 6.728, 21.16], [-5.605, 4.224, 21.169], [-3.895, -0.02, 21.17], [-0.498, -0.028, 21.173], [-7.305, -0.026, 21.165], [-2.191, 4.224, 21.164]]}}, {"contact_face": "(010)", "contact_strains_percent": [-0.0, -4.0], "area_angstrom2": 90.2, "formula": "As24B54In45Nb54P27", "electron_barrier_eV": -0.1, "hole_barrier_eV": 0.85, "interface_energy_J_per_m2": 1.18, "rough_electron_barriers_at_the_semiconductors_upper_and_lower_faces_from_the_field_in_its_middle_eV": [-0.04, -0.15], "k_mesh": [4, 4, 1], "largest_force_eV_per_angstrom": 0.097, "relaxation_settled": true, "thickest_mixed_layer_angstrom": 0.0, "contact_atoms": 108, "contact_atoms_over_3.6_angstrom_from_the_semiconductors": 65, "structure_from_the_learned_potential": {"lattice_angstrom": [[-8.495, 4.248, 0.0], [-4.247, -8.496, 0.0], [-4.022, 0.367, 41.625]], "species": ["Nb", "Nb", "Nb", "Nb", "Nb", "Nb", "Nb", "Nb", "Nb", "B", "B", "B", "B", "B", "B", "B", "B", "B", "B", "B", "B", "B", "B", "B", "B", "B", "B", "Nb", "Nb", "Nb", "Nb", "Nb", "Nb", "Nb", "Nb", "Nb", "P", "P", "P", "P", "P", "In", "In", "In", "In", "In", "As", "As", "As", "As", "As", "In", "In", "In", "In", "In", "P", "P", "P", "P", "P", "In", "In", "In", "In", "In", "As", "As", "As", "As", "As", "In", "In", "In", "In", "In", "P", "P", "P", "P", "P", "In", "In", "In", "In", "In", "As", "As", "As", "As", "As", "In", "In", "In", "In", "In", "P", "P", "P", "P", "P", "In", "In", "In", "In", "In", "As", "As", "As", "As", "As", "In", "In", "In", "In", "In", "P", "P", "P", "P", "P", "In", "In", "In", "In", "In", "As", "As", "As", "As", "P", "P", "Nb", "Nb", "Nb", "Nb", "Nb", "Nb", "Nb", "Nb", "Nb", "B", "B", "B", "B", "B", "B", "B", "B", "B", "B", "B", "B", "B", "B", "B", "B", "B", "B", "Nb", "Nb", "Nb", "Nb", "Nb", "Nb", "Nb", "Nb", "Nb", "Nb", "Nb", "Nb", "Nb", "Nb", "Nb", "Nb", "Nb", "Nb", "B", "B", "B", "B", "B", "B", "B", "B", "B", "B", "B", "B", "B", "B", "B", "B", "B", "B", "Nb", "Nb", "Nb", "Nb", "Nb", "Nb", "Nb", "Nb", "Nb"], "cartesian_positions_angstrom": [[-6.835, 0.173, -17.57], [-4.001, -1.245, -17.564], [-9.668, -5.483, -17.564], [-9.663, 1.582, -17.557], [-6.823, -6.904, -17.557], [-8.247, -2.655, -17.556], [-5.416, -4.074, -17.553], [-12.49, -4.069, -17.545], [-11.07, -1.243, -17.543], [-4.707, 0.879, -16.803], [-7.542, 2.3, -16.785], [-7.543, -4.776, -16.784], [-1.874, -0.533, -16.781], [-6.123, -1.945, -16.78], [-8.95, -0.538, -16.771], [-3.295, -3.378, -16.768], [-10.363, -3.362, -16.759], [-4.699, -6.194, -16.753], [-6.139, 1.593, -15.875], [-4.722, -2.658, -15.873], [-8.939, 2.995, -15.862], [-6.121, -5.484, -15.846], [-11.771, -2.65, -15.841], [-8.961, -4.08, -15.828], [-7.511, -1.241, -15.824], [-3.292, 0.178, -15.83], [-10.373, 0.166, -15.796], [-2.6, -1.945, -15.007], [-8.259, -6.202, -15.01], [-5.378, -0.51, -14.979], [-8.235, 0.873, -14.976], [-11.1, -4.79, -14.977], [-5.385, -7.618, -14.976], [-6.839, -3.365, -14.972], [-4.026, -4.781, -14.929], [-9.592, -1.954, -14.925], [-6.11, 1.622, -13.818], [-6.226, -5.552, -13.781], [-4.72, -2.582, -13.742], [-9.072, 2.895, -13.715], [-11.69, -2.579, -13.703], [-8.446, -3.567, -12.353], [-8.545, -0.286, -12.308], [-4.278, -0.041, -12.219], [-4.2, -4.425, -11.863], [-4.189, -8.317, -11.691], [-6.43, -0.061, -10.614], [-10.383, -4.266, -10.526], [-6.467, -4.202, -10.542], [-2.237, 0.06, -10.463], [-10.489, -0.016, -10.484], [-6.36, 2.044, -8.987], [-10.604, -2.145, -8.928], [-6.401, -6.284, -8.925], [-6.365, -2.102, -8.95], [-2.128, -2.126, -8.935], [-8.495, -6.372, -7.501], [-8.495, -2.124, -7.501], [-4.247, -6.372, -7.501], [-4.247, -2.124, -7.501], [-8.495, 2.124, -7.501], [-8.495, -4.248, -6.048], [-8.495, 0.0, -6.048], [-4.247, -4.248, -6.048], [-4.247, 0.0, -6.048], [0.0, 0.0, -6.048], [-10.618, -4.248, -4.501], [-10.618, 0.0, -4.501], [-6.371, -4.248, -4.501], [-6.371, 0.0, -4.501], [-2.124, 0.0, -4.501], [-6.371, 2.124, -2.952], [-10.618, -2.124, -2.952], [-6.371, -6.372, -2.952], [-6.371, -2.124, -2.952], [-2.124, -2.124, -2.952], [-8.495, -6.372, -1.5], [-8.495, -2.124, -1.5], [-4.247, -6.372, -1.5], [-4.247, -2.124, -1.5], [-8.495, 2.124, -1.5], [-8.495, -4.248, -0.047], [-8.495, 0.0, -0.047], [-4.247, -4.248, -0.047], [-4.247, 0.0, -0.047], [0.0, 0.0, -0.047], [-10.618, -4.248, 1.5], [-10.618, 0.0, 1.5], [-6.371, -4.248, 1.5], [-6.371, 0.0, 1.5], [-2.124, 0.0, 1.5], [-6.371, 2.124, 3.048], [-10.618, -2.124, 3.048], [-6.371, -6.372, 3.048], [-6.371, -2.124, 3.048], [-2.124, -2.124, 3.048], [-8.495, -6.372, 4.501], [-8.495, -2.124, 4.501], [-4.247, -6.372, 4.501], [-4.247, -2.124, 4.501], [-8.495, 2.124, 4.501], [-8.495, -4.248, 5.954], [-8.495, 0.0, 5.954], [-4.247, -4.248, 5.954], [-4.247, 0.0, 5.954], [0.0, 0.0, 5.954], [-10.618, -4.248, 7.501], [-10.618, 0.0, 7.501], [-6.371, -4.248, 7.501], [-6.371, 0.0, 7.501], [-2.124, 0.0, 7.501], [-6.371, 2.118, 9.056], [-10.597, -2.106, 9.057], [-6.358, -6.319, 9.034], [-6.36, -2.141, 9.063], [-2.181, -2.17, 9.016], [-4.229, -6.191, 10.5], [-4.245, -2.269, 10.533], [-8.549, 1.978, 10.482], [-8.474, -2.166, 10.542], [-8.484, -6.286, 10.529], [-0.456, 0.032, 11.511], [-3.743, -0.042, 11.7], [-8.338, -0.076, 12.089], [-8.842, -4.237, 12.115], [-4.215, -4.233, 12.402], [-5.858, 0.024, 13.559], [-11.533, -4.595, 13.621], [-10.246, -1.486, 13.644], [-5.983, -7.192, 13.709], [-7.246, -3.045, 13.99], [-2.994, -1.608, 13.992], [-8.009, -0.864, 15.102], [-9.464, -3.707, 15.104], [-5.18, -2.229, 15.147], [-3.782, -6.599, 15.177], [-2.391, -3.711, 15.19], [-6.595, -5.128, 15.207], [-0.937, -0.839, 15.211], [-3.774, 0.539, 15.216], [-6.607, 1.949, 15.22], [-8.734, -5.822, 16.013], [-8.74, 1.253, 16.014], [-4.487, -4.42, 16.03], [-10.146, -1.598, 16.052], [-7.319, -2.989, 16.052], [-3.067, -1.572, 16.081], [-5.9, -0.167, 16.107], [-11.563, -4.415, 16.12], [-5.891, -7.246, 16.12], [-8.736, -2.288, 16.94], [-3.074, -5.137, 16.971], [-5.892, -3.694, 16.976], [-7.326, 0.533, 16.985], [-10.142, -5.114, 16.987], [-1.651, -2.292, 16.995], [-4.487, -0.872, 17.003], [-7.317, -6.532, 17.012], [-4.479, -7.95, 17.02], [-9.435, -0.179, 17.758], [-8.028, -4.403, 17.76], [-6.614, -1.583, 17.772], [-3.778, -3.0, 17.773], [-10.846, -2.996, 17.783], [-5.193, 1.256, 17.786], [-8.023, 2.659, 17.788], [-2.359, -0.166, 17.791], [-5.184, -5.827, 17.792], [-4.486, -0.874, 19.639], [-7.315, -6.533, 19.64], [-5.901, -3.705, 19.632], [-1.652, -2.294, 19.634], [-4.48, -7.953, 19.646], [-3.065, -5.121, 19.634], [-7.315, 0.54, 19.638], [-10.145, -5.121, 19.641], [-8.729, -2.29, 19.635], [-2.36, -0.166, 20.423], [-5.191, -5.828, 20.422], [-3.776, -2.999, 20.418], [-8.022, 2.666, 20.423], [-10.853, -2.998, 20.42], [-9.439, -0.167, 20.415], [-5.191, 1.25, 20.424], [-8.022, -4.413, 20.42], [-6.607, -1.583, 20.418], [-3.774, 0.543, 21.429], [-6.605, -5.121, 21.43], [-5.192, -2.291, 21.426], [-0.944, -0.875, 21.429], [-3.773, -6.536, 21.43], [-2.359, -3.706, 21.426], [-6.606, 1.958, 21.43], [-9.437, -3.706, 21.429], [-8.022, -0.876, 21.425], [-5.897, -7.244, 22.214], [-4.482, -4.415, 22.211], [-3.068, -1.583, 22.209], [-11.56, -4.413, 22.214], [-10.145, -1.584, 22.209], [-8.729, 1.248, 22.208], [-8.726, -5.829, 22.215], [-7.313, -3.0, 22.214], [-5.897, -0.168, 22.212]]}, "structure_relaxed_in_r2scan": {"lattice_angstrom": [[-8.495, 4.248, 0.0], [-4.247, -8.496, 0.0], [-4.057, 0.393, 41.687]], "species": ["Nb", "Nb", "Nb", "Nb", "Nb", "Nb", "Nb", "Nb", "Nb", "B", "B", "B", "B", "B", "B", "B", "B", "B", "B", "B", "B", "B", "B", "B", "B", "B", "B", "Nb", "Nb", "Nb", "Nb", "Nb", "Nb", "Nb", "Nb", "Nb", "P", "P", "P", "P", "P", "In", "In", "In", "In", "In", "As", "As", "As", "As", "As", "In", "In", "In", "In", "In", "P", "P", "P", "P", "P", "In", "In", "In", "In", "In", "As", "As", "As", "As", "As", "In", "In", "In", "In", "In", "P", "P", "P", "P", "P", "In", "In", "In", "In", "In", "As", "As", "As", "As", "As", "In", "In", "In", "In", "In", "P", "P", "P", "P", "P", "In", "In", "In", "In", "In", "As", "As", "As", "As", "As", "In", "In", "In", "In", "In", "P", "P", "P", "P", "P", "In", "In", "In", "In", "In", "As", "As", "As", "As", "P", "P", "Nb", "Nb", "Nb", "Nb", "Nb", "Nb", "Nb", "Nb", "Nb", "B", "B", "B", "B", "B", "B", "B", "B", "B", "B", "B", "B", "B", "B", "B", "B", "B", "B", "Nb", "Nb", "Nb", "Nb", "Nb", "Nb", "Nb", "Nb", "Nb", "Nb", "Nb", "Nb", "Nb", "Nb", "Nb", "Nb", "Nb", "Nb", "B", "B", "B", "B", "B", "B", "B", "B", "B", "B", "B", "B", "B", "B", "B", "B", "B", "B", "Nb", "Nb", "Nb", "Nb", "Nb", "Nb", "Nb", "Nb", "Nb"], "cartesian_positions_angstrom": [[-6.796, 0.161, -17.608], [-3.961, -1.252, -17.609], [-9.63, -5.49, -17.597], [-9.627, 1.568, -17.599], [-6.785, -6.914, -17.588], [-8.212, -2.662, -17.572], [-5.376, -4.087, -17.616], [-12.448, -4.077, -17.6], [-11.029, -1.251, -17.583], [-4.664, 0.864, -16.836], [-7.505, 2.295, -16.828], [-7.506, -4.783, -16.813], [-1.841, -0.542, -16.811], [-6.087, -1.955, -16.82], [-8.912, -0.545, -16.761], [-3.258, -3.399, -16.805], [-10.319, -3.372, -16.774], [-4.652, -6.199, -16.788], [-6.106, 1.578, -15.897], [-4.683, -2.679, -15.922], [-8.896, 2.986, -15.899], [-6.067, -5.478, -15.873], [-11.728, -2.659, -15.876], [-8.918, -4.093, -15.839], [-7.472, -1.243, -15.813], [-3.263, 0.164, -15.854], [-10.331, 0.154, -15.825], [-2.552, -1.966, -15.059], [-8.22, -6.204, -15.056], [-5.35, -0.531, -15.021], [-8.187, 0.896, -14.987], [-11.076, -4.816, -14.985], [-5.346, -7.625, -15.01], [-6.775, -3.373, -14.998], [-3.99, -4.791, -14.934], [-9.566, -1.973, -14.912], [-6.037, 1.583, -13.798], [-6.197, -5.572, -13.765], [-4.642, -2.553, -13.724], [-9.061, 2.907, -13.703], [-11.668, -2.596, -13.693], [-8.45, -3.461, -12.377], [-8.669, -0.254, -12.358], [-4.445, -0.205, -12.091], [-4.262, -4.487, -11.863], [-4.169, -8.347, -11.675], [-6.586, -0.06, -10.556], [-10.348, -4.272, -10.525], [-6.521, -4.201, -10.537], [-2.269, 0.06, -10.515], [-10.553, 0.007, -10.486], [-6.362, 2.063, -8.981], [-10.6, -2.146, -8.949], [-6.409, -6.299, -8.944], [-6.367, -2.124, -8.942], [-2.13, -2.104, -8.954], [-8.495, -6.372, -7.501], [-8.495, -2.124, -7.501], [-4.247, -6.372, -7.501], [-4.247, -2.124, -7.501], [-8.495, 2.124, -7.501], [-8.495, -4.248, -6.048], [-8.495, 0.0, -6.048], [-4.247, -4.248, -6.048], [-4.247, 0.0, -6.048], [0.0, 0.0, -6.048], [-10.618, -4.248, -4.501], [-10.618, 0.0, -4.501], [-6.371, -4.248, -4.501], [-6.371, 0.0, -4.501], [-2.124, 0.0, -4.501], [-6.371, 2.124, -2.952], [-10.618, -2.124, -2.952], [-6.371, -6.372, -2.952], [-6.371, -2.124, -2.952], [-2.124, -2.124, -2.952], [-8.495, -6.372, -1.5], [-8.495, -2.124, -1.5], [-4.247, -6.372, -1.5], [-4.247, -2.124, -1.5], [-8.495, 2.124, -1.5], [-8.495, -4.248, -0.047], [-8.495, 0.0, -0.047], [-4.247, -4.248, -0.047], [-4.247, 0.0, -0.047], [0.0, 0.0, -0.047], [-10.618, -4.248, 1.5], [-10.618, 0.0, 1.5], [-6.371, -4.248, 1.5], [-6.371, 0.0, 1.5], [-2.124, 0.0, 1.5], [-6.371, 2.124, 3.048], [-10.618, -2.124, 3.048], [-6.371, -6.372, 3.048], [-6.371, -2.124, 3.048], [-2.124, -2.124, 3.048], [-8.495, -6.372, 4.501], [-8.495, -2.124, 4.501], [-4.247, -6.372, 4.501], [-4.247, -2.124, 4.501], [-8.495, 2.124, 4.501], [-8.495, -4.248, 5.954], [-8.495, 0.0, 5.954], [-4.247, -4.248, 5.954], [-4.247, 0.0, 5.954], [0.0, 0.0, 5.954], [-10.618, -4.248, 7.501], [-10.618, 0.0, 7.501], [-6.371, -4.248, 7.501], [-6.371, 0.0, 7.501], [-2.124, 0.0, 7.501], [-6.364, 2.118, 9.069], [-10.67, -2.109, 9.048], [-6.381, -6.316, 9.07], [-6.336, -2.144, 9.039], [-2.158, -2.173, 9.031], [-4.263, -6.258, 10.541], [-4.248, -2.241, 10.511], [-8.521, 1.968, 10.495], [-8.498, -2.201, 10.429], [-8.512, -6.281, 10.571], [-0.582, -0.029, 11.583], [-3.731, -0.043, 11.715], [-8.241, -0.162, 11.955], [-8.959, -4.177, 12.047], [-4.218, -4.211, 12.35], [-5.949, 0.065, 13.516], [-11.476, -4.601, 13.622], [-10.237, -1.402, 13.618], [-5.971, -7.118, 13.763], [-7.25, -3.06, 13.974], [-2.994, -1.592, 13.989], [-8.002, -0.88, 15.146], [-9.454, -3.658, 15.124], [-5.193, -2.2, 15.172], [-3.754, -6.586, 15.217], [-2.384, -3.68, 15.215], [-6.578, -5.098, 15.256], [-0.919, -0.831, 15.234], [-3.791, 0.547, 15.221], [-6.597, 1.958, 15.263], [-8.724, -5.796, 16.049], [-8.734, 1.268, 16.046], [-4.473, -4.392, 16.046], [-10.129, -1.594, 16.103], [-7.314, -2.965, 16.09], [-3.058, -1.538, 16.112], [-5.901, -0.162, 16.14], [-11.553, -4.393, 16.16], [-5.887, -7.251, 16.125], [-8.73, -2.277, 16.995], [-3.063, -5.121, 17.0], [-5.878, -3.675, 17.013], [-7.316, 0.546, 17.016], [-10.131, -5.095, 17.012], [-1.632, -2.276, 17.021], [-4.48, -0.852, 17.044], [-7.316, -6.521, 17.023], [-4.473, -7.941, 17.052], [-9.429, -0.16, 17.797], [-8.019, -4.39, 17.798], [-6.603, -1.573, 17.831], [-3.764, -2.988, 17.802], [-10.841, -2.982, 17.842], [-5.182, 1.276, 17.826], [-8.015, 2.672, 17.827], [-2.351, -0.15, 17.846], [-5.184, -5.803, 17.811], [-4.475, -0.86, 19.673], [-7.306, -6.521, 19.666], [-5.892, -3.69, 19.665], [-1.647, -2.277, 19.666], [-4.477, -7.939, 19.683], [-3.058, -5.108, 19.667], [-7.309, 0.557, 19.674], [-10.137, -5.107, 19.676], [-8.722, -2.272, 19.676], [-2.353, -0.15, 20.45], [-5.182, -5.815, 20.441], [-3.769, -2.984, 20.442], [-8.015, 2.682, 20.446], [-10.847, -2.983, 20.449], [-9.432, -0.15, 20.447], [-5.184, 1.266, 20.446], [-8.013, -4.399, 20.447], [-6.601, -1.568, 20.443], [-3.767, 0.559, 21.46], [-6.596, -5.11, 21.467], [-5.183, -2.278, 21.462], [-0.936, -0.863, 21.462], [-3.769, -6.521, 21.466], [-2.351, -3.692, 21.464], [-6.6, 1.974, 21.468], [-9.429, -3.69, 21.465], [-8.017, -0.862, 21.462], [-5.891, -7.231, 22.245], [-4.476, -4.398, 22.241], [-3.063, -1.568, 22.231], [-11.553, -4.397, 22.245], [-10.141, -1.57, 22.237], [-8.722, 1.265, 22.241], [-8.72, -5.813, 22.232], [-7.306, -2.986, 22.234], [-5.89, -0.153, 22.236]]}}], "notes_on_the_results": {"notes": ["in cells 1, 2 and 3 the two interfaces together are rich in the semiconductor's anions, as the search could choose among a face's endings and add atoms; a real contact with fewer to draw on could have another barrier", "at electron barriers under 0.10 eV the Fermi level is inside r²SCAN's own conduction band, whose electrons may hold the barrier up", "the search could add or remove atoms at the chemical potentials given, as if from a reservoir, and the interface energy includes what that gained; had the two crystals been their only source, with pure elements left over or the alloy's proportions shifted, the same cells would give 1.99 J/m², or less if those elements reacted in turn", "along (001) this ordered alloy is a stack of pure planes, and the search tried only three of each face's four endings, so which parent compound's layer meets the contact, and a surplus of up to a plane, may come from that limit or from only a slight preference"]}, "run_times": ["structure search with the learned potential PET-MAD, 7 runs (127 to 242 atoms): 538 to 1,582 s each on 16 vCPUs (AMD EPYC).", "r²SCAN relaxation in our DFT code, 3 runs (152 to 206 atoms): 233 to 564 s each on 16 vCPUs (AMD EPYC).", "r²SCAN single point in our DFT code (206 atoms): 609 s on 60 vCPUs (AMD EPYC).", "r²SCAN single point in our DFT code (152 atoms): 252 s on 16 vCPUs (AMD EPYC).", "r²SCAN single point in our DFT code (204 atoms): 403 s on 60 vCPUs (Intel Xeon)."]}